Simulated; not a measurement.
{"formula": "Ba2SrIn2O6", "space_group": "I4/mmm", "property": "band gap under pressure", "method": {"name": "r²SCAN, from cells of slightly less and more volume with the shape and atoms relaxed, at 0 K", "program": "dft", "known_error": "In our tests of r²SCAN on nine mostly stiff crystals without moments, the gap's dE/d ln V was on average 1.0 eV from the measured one and its dE/dP 7 meV per GPa, though a soft crystal's error per GPa can be many times that."}, "notes": ["The remaining notes are on the crystal's structure and ground state.", "The gap of an oxide of Zn, Cd, In or tetravalent Sn in r²SCAN is often half the real one."], "structure": {"cell": {"a": 4.164, "c": 21.046}, "sites": [["Ba", "4e", 0, 0, 0.1814], ["Sr", "2a", 0, 0, 0], ["In", "4e", 0, 0, 0.4033], ["O", "4e", 0, 0, 0.3038], ["O", "8g", 0, 0.5, 0.0775]], "relaxed_in": "r²SCAN", "starting_structure": "a calculated one, made by putting other elements into a structure from the Materials Project or the Crystallography Open Database and relaxing it with the learned potential PET-OMat"}, "values": {"gap_slope_with_pressure_meV_per_GPa": 17.8, "gap_slope_with_log_volume_eV": -1.84, "least_direct_gap_slope_with_log_volume_eV": -2.6, "hydrostatic_bulk_modulus_GPa": 103}, "ground_state": {"method": "r²SCAN", "program": "dft", "energy_above_hull_meV_per_atom": 0, "band_gap_eV": 1.45, "magnetic_order": "none"}, "notes_on_the_results": {"notes": ["With 2% less and more volume (steps of 0.02 in ln V), and the shape and atoms relaxed, the pressure changes by +2.16 and −1.97 GPa, which is a bulk modulus of 103 GPa. Each 1% of volume changes a by 0.28% and c by 0.44%.", "The r²SCAN gap changes by +36 meV when squeezed and by −37 meV when stretched, so dE/d ln V is −1.84 eV and dE/dP is 17.8 meV per GPa.", "The least direct gap changes by +52 meV when squeezed and by −52 meV when stretched, so its dE/d ln V is −2.60 eV and its dE/dP is 25.1 meV per GPa."]}, "run_times": {"this_property": ["r²SCAN relaxation in a fixed cell, 5 runs (11 atoms, 243 k-points): from 8 s (2 steps) to 14 s (5 steps) on 16 vCPUs (AMD EPYC), summing to 51 s.", "r²SCAN single point with band energies, 3 runs (11 atoms, 64 k-points, bands at 27 k-points): 9 to 10 s each on 4 vCPUs (AMD EPYC), summing to 28 s.", "Together these used 15 vCPU-minutes."]}}